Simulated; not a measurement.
{"formula": "Cu2HgSiSe4", "space_group": "Pmn2_1", "property": "point defect", "of": {"defect": "P on Si's site"}, "method": {"name": "r²SCAN supercell at one k-point, searched from several starting structures in PBEsol, corrected for its size, and set against HSE06's band edges", "program": "VASP 6.6.1, with our DFT code for the band edges and the permittivity, and pydefect 0.10.1 for the correction", "known_error": "Twenty donors' levels were 0.15 eV from measured ones on average, but the seven deeper than 0.1 eV were 0.4 off and the worst 1.4; formation energies were 0.5 eV off for Schottky and Frenkel pairs, nearly all in halides, and a like calculation of neutral oxygen vacancies was 0.8 eV off."}, "notes": ["Charges from +1 to −1 were calculated, in a supercell of 48 atoms whose images lie 9.5 Å apart. There, at one mean-value k-point, away from Γ, VASP relaxed nine defect structures with PBEsol, and then, with r²SCAN, the best at each charge that the defect held. A relaxation stops, often at its first step in the second functional, once it is predicted to gain under 4 meV more in the first or 8 meV in the second, and that gain is counted. One that runs out of steps may have up to 50 meV left. The size correction (after Kumagai and Oba) uses a static permittivity of 11.8 to 17.4 by axis, from our DFT code's perturbation theory with r²SCAN. That functional gives this crystal a direct gap of only 0.30 eV, so the permittivity is a rough one, from a coarse k-mesh that avoids the points of high symmetry.", "Only the nearest neighbours are listed, so longer bonds may be left out.", "The remaining notes are on the crystal's structure and ground state.", "The ground state's two gaps alone don't show whether spin–orbit coupling has inverted the bands.", "r²SCAN puts Cu's and Ag's filled d levels too high, so such a compound's gap is typically 0.6 to 1.1 eV too narrow, and can close."], "structure": {"cell": {"a": 8.035, "b": 6.81, "c": 6.589}, "sites": [["Cu", "4b", 0.2517, 0.1738, 0], ["Hg", "2a", 0, 0.6493, 0.002], ["Si", "2a", 0, 0.3214, 0.4939], ["Se", "2a", 0, 0.2886, 0.8426], ["Se", "2a", 0, 0.6492, 0.4066], ["Se", "4b", 0.2268, 0.1574, 0.3642]], "relaxed_in": "r²SCAN", "starting_structure": "a calculated one from the Materials Project"}, "values": {"host_band_gap_eV": 1.05, "stable_charges": [1, 0], "transition_levels": [{"charges": "+1/0", "above_valence_band_eV": 1.02, "below_conduction_band_eV": 0.02}], "formation_energy_with_fermi_level_at_valence_band_top_eV": {"+1": 0.54, "0": 1.57, "-1": 2.77}, "formation_energy_with_fermi_level_in_mid_gap_eV": 1.07, "growth_for_these_energies": {"favours_the_defect": "most", "chemical_potentials_from_elements_at_0_K_eV": {"P": -0.19, "Si": -0.68}, "in_equilibrium_with": ["solid Cu₃SiSe₄ from OQMD", "solid Hg₂SiSe₄ (structure by analogy)", "solid CuP₂ from the Materials Project", "solid HgSe from the Materials Project"]}, "unpaired_electrons": {"+1": 0, "0": 1}}, "ground_state": {"method": "r²SCAN", "program": "our DFT code", "energy_above_hull_meV_per_atom": 0, "magnetic_order": "none"}, "notes_on_the_results": {"notes": ["Aligned by the mean electrostatic potential, HSE06's valence-band top lies 0.58 eV below r²SCAN's, and its conduction-band bottom 0.16 eV above r²SCAN's, whose gap is 0.31 eV with the supercell's settings. These values leave out spin–orbit coupling, which narrows the ground state's gap by 0.02 eV. Unless it is said below, a deep level stays put while those edges move, so its depth changes by that edge's shift.", "No negative state was found to be stable in the gap (though the crossing (0/−1) lies only 0.16 eV inside the conduction band).", "At a charge of +1, it has 4 Se at 2.28 to 2.33 Å, where Si had 4 Se at 2.30 Å. At a charge of 0, with one unpaired electron and 59% of the atoms' spin on three Se and one P, it has 4 Se at 2.34 to 2.54 Å, where Si had 4 Se at 2.30 Å."]}, "run_times": {"this_property": ["Our DFT code, HSE06 single point with band energies (16 atoms, 54 k-points, bands at 1 k-point): 3.5 min on 16 vCPUs (AMD EPYC).", "Our DFT code, r²SCAN single point with band energies (16 atoms, 54 k-points, bands at 4 k-points): 27 s on 4 vCPUs (AMD EPYC).", "Our DFT code, r²SCAN DFPT permittivity and Born charges with their ground state (16 atoms, 36 k-points): 6.0 min on 16 vCPUs (AMD EPYC).", "Our DFT code, r²SCAN DFPT Γ-point phonons with their ground state (16 atoms, 36 k-points): 62 min on 16 vCPUs (AMD EPYC).", "pydefect, finite-size charge corrections, 8 runs: 2 to 3 s each on 4 vCPUs, summing to 18 s.", "Its runs, timed or not, include those on the perfect crystal, and any on an element, but not those behind its hull of competing phases."]}}